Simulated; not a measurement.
{"formula": "ScZrNi4Al2", "space_group": "P-6m2", "property": "surface energy and work function", "of": {"face": "(1 0 -1 0)", "terminations": ["ScNi2, with ZrNi2 at 1.17 Å beneath it as cut", "2 Al, with ZrNi2 at 1.17 Å beneath it as cut"]}, "method": {"name": "r²SCAN on a slab", "program": "dft", "known_error": "In our r²SCAN tests, work functions were 0.2 eV too low on average and up to 0.7 (37 faces of 16 crystals), and five elements' mean surface energies within 21% of measurement; compounds' are untested."}, "notes": ["The slab has no spin, so any moment that Ni would take up at the face is left out.", "The surface stress is rough: in our test on one face of a metal, it went from 0.8 to 1.9 N/m with the mesh and the thickness.", "The cut breaks 18.3 Ni–Al (2.43 to 2.45 Å), 12.2 Sc–Al (3.07 Å), 6.1 Ni–Ni (2.70 Å), 6.1 Sc–Ni (2.71 Å), 6.1 Zr–Al (3.11 Å) and 6.1 Zr–Ni (2.70 Å) bonds per nm², for the two new faces together.", "The slab's two sides differ, so its energy and stress are their means, and any pair of numbers is in the order of the terminations.", "The slab is bare and stoichiometric. A learned potential (PET-OMat) chose its cut and starting positions, from which r²SCAN relaxed it, with its middle held. A reconstruction may have been missed, and no other thickness was tried."], "values": {"mean_surface_energy_J_per_m2": 2.11, "work_function_eV": [3.83, 4.12], "mean_tensile_surface_stress_averaged_over_directions_N_per_m": 1.5, "outer_atoms_move_out_from_slab_middle_A": [{"Sc": -0.15, "Ni": -0.15}, {"Al": -0.12}]}, "structure": {"cell": {"a": 4.062, "c": 8.07}, "sites": [["Sc", "1a", 0, 0, 0], ["Zr", "1d", "1/3", "2/3", 0.5], ["Ni", "2g", 0, 0, 0.3344], ["Ni", "2h", "1/3", "2/3", 0.1688], ["Al", "2i", "2/3", "1/3", 0.2463]], "relaxed_in": "r²SCAN", "starting_structure": "a calculated one from the Open Quantum Materials Database", "slab": {"atoms": 24, "thickness_A": 10.6, "surface_cell": {"a": 4.06, "b": 8.07, "gamma": 90.0}}}, "ground_state": {"method": "r²SCAN", "program": "dft", "energy_above_hull_meV_per_atom": 22, "magnetic_order": "none"}, "notes_on_the_results": {"notes": ["Another cut of this face gives 2.13 J/m², as the mean of its two sides."]}, "run_times": {"this_property": ["The learned potential PET-OMat, first guess at the structure, which DFT may not use (8 atoms): 10 s on 4 vCPUs (AMD EPYC).", "The learned potential PET-OMat, screening and relaxations of candidate slabs, 3 runs (at most 112 atoms): from 63 s (1 face) to 2.5 min (13 faces) on 16 vCPUs, summing to 5.1 min.", "r²SCAN relaxation in a fixed cell, 5 runs (cell with vacuum): from 11 s (16 atoms, 81 k-points, 4 steps) to 2.6 min (64 atoms, 20 k-points, 6 steps) on 16 vCPUs (AMD EPYC), summing to 5.0 min.", "r²SCAN single point, 7 runs: from 14 s (16 atoms, 196 k-points, cell with vacuum) to 8.0 min (64 atoms, 42 k-points, cell with vacuum) on 16 vCPUs, summing to 14 min.", "r²SCAN single point, 3 runs (8 atoms): from 36 s to 3.7 min (both of those: 1,764 k-points) on 4 vCPUs (Intel Xeon), summing to 6.3 min.", "Together these used 6.8 vCPU-hours.", "These runs were for 5 cuts of its faces together."]}}